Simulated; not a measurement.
{"property": "capture of carriers at a defect's level", "host": "β-Si₃N₄", "formula": "Si3N4", "space_group": "P6_3/m", "defect": "Ge on a site of N", "symbol": "Ge_N", "level": "(0/-1)", "lies_on": "site 1 of N's 2 kinds (3 Si at a mean 1.73 Å in the crystal)", "method": "Every value is calculated by DFT, and not measured, in our plane-wave PAW DFT code. Each is under its method's name: the screened hybrid HSE06; DD-r²SCAN, which is r²SCAN with a share of 1/ε∞ = 0.248 of unscreened exact exchange; the middle-range hybrid HISS; or plain r²SCAN, whose gap is too narrow. The cell has 168 sites, on r²SCAN's lattice, with one mean-value k-point and smooth cutoffs centred on 480 eV (HSE06 and HISS) and 510 eV (DD-r²SCAN and r²SCAN). Each charge's start came from a search of many sites, shapes and spins in r²SCAN and HSE06. HSE06 relaxed those starts. To find two states that a downhill path joins, one charge's structure is then given the other charge and relaxed. Each method relaxed both states at those spins, and followed each along the line through the minima, with closed shells kept unpolarised. Lower electronic states were searched for at both minima's structures, and not at the other points. The points take a looser SCF tolerance than the default, which moved a test's energy by under 0.2 meV. Where the carrier leaves its orbital on the defect, the difference of the two curves is extended as a straight line. Levels have Kumagai and Oba's correction (Phys. Rev. B 89, 195205), and count from that method's own band edges. The ions beyond the cell are added, as a second vibration that a point charge displaces, to the relaxation energies, Huang–Rhys factors, light, barriers and cross-sections. Cross-sections follow Alkauskas, Yan and Van de Walle (Phys. Rev. B 90, 075202), on each method's anharmonic curves. All take HSE06's electron–phonon coupling with the bands within 26 meV of the edge, uncorrected for the cell's charge, and a point charge's Sommerfeld factor at HSE06's harmonic mean mass. That analysis is by our own code. There is no spin–orbit coupling, dispersion term, vibrational entropy or narrowing of the gap by vibrations.", "lab_check": {"result": "This kind missed most of the marks that were set before it was compared with measurements. Only its levels passed. The figures are HSE06's, mostly for Si, Ge and GaN, and no gate oxide or silicon nitride was checked.", "levels": "Passed in HSE06 and DD-r²SCAN, and missed in the other two. 55 of 57 were found, and missed by 0.13 eV on average (10% of the gap), and by up to 0.67. DD-r²SCAN's missed by 0.13, HISS's by 0.18 and r²SCAN's by 0.28. Differences within a host missed by 0.14 eV, which is 90% of their mean size, though those over 0.2 eV had the right sign in 93% of pairs. The only three in oxides (Ga₂O₃ and ZnO) were all about 0.4 eV too shallow (34 to 71% of their depth). HSE06's gaps of GaN and AlN are 8% too narrow, and the other hybrids' 5 to 16% too wide. Oxides' gaps may be further off.", "relaxation_energies": "Missed. 20 were too large by 0.17 eV on average (53% of the measured mean), as an offset and not a factor, and the other hybrids' were larger still. In GaN about 0.07 eV of that comes from how the measured ones are defined. Changes within a host were good to 28%, and those over 0.1 eV had the right sign in 96% of pairs. Ten phonon energies were 37% too low, largely as they leave out the ions beyond the cell.", "light": "Missed. All 16 energies were too low, by 0.45 eV on average (17%; DD-r²SCAN's missed by 12% and HISS's by 11%) and by up to 1.3 in ZnO, though changes over 0.2 eV within a host all had the right sign. Ten widths in GaN were within 11% on average, but their order was unreliable.", "cross_sections": "Missed badly. 30 of 44 got a value. The 16 that release under three times their relaxation energy were off by a median factor of 10, and by up to 10⁵. The other 14 were off by a median factor of about 6,000, and by up to 10¹⁰ or more, nearly all too low, as were all 7 at attractive centres.", "barriers": "Missed. The cross-sections' own had a value for only 11, which missed by 0.02 eV on average, or as much as their size. Of the 16 classical barriers on the curves, 8 were under 0.1 eV, and the rest were 0.12 to 2.3 eV. So a high barrier or a small cross-section here doesn't show that the real capture is slow."}, "known_error": "A random sample, of 69 levels of 25 defects, was repeated in HSE06 in a cell about twice as large, at one k-point. In gaps over 2 eV the levels moved by 0.3% of the gap on average, the relaxation energies by 1.5% of their mean and the barriers by 5% of theirs. In narrower gaps those were 1.3%, 7% and 27%, the last mostly in a few cases. Cross-sections typically moved under twofold, but at worst by over 10⁵ (in Ge). By the later, fuller set of those repeats, about one in nine distances between the minima, and one in seven Huang–Rhys factors, moved by 10% or more. Searching 26 crossings in all coordinates changed their barriers by about 20% of their mean, and lowered 5 by over 0.1 eV. In a small cell, VASP's HSE06 repeated 172 sums of the two relaxation energies to 0.3% of their mean in the wider gaps, and to 0.5% in the narrower. In one more it ended in another electronic state, and was 55% higher. A barrier that rests on an extended curve is rough. Searching 47 defects again, with three times the random moves, found a state that was over 0.1 eV lower at 5 of their 154 stable charges (3%), all in oxides.", "definitions": "Q is the mass-weighted distance along the straight line from the higher charge's minimum (x = 0) to the lower's (x = 1). A charge's relaxation energy is its energy at the other's structure above its own minimum. Its phonon energy is from the cell's curvature along Q about that minimum, and its Huang–Rhys factor counts the phonons in its relaxation. A barrier on the curves is the least classical energy at which the two states meet, with the carrier at its band's edge. Tunnelling or a crossing off the line can make a real activation energy far lower, and a repulsive centre's field adds to it. Marcus's is (released − λ)²/4λ, for the mean relaxation energy λ, where the two are within twofold. A capture is inverted if it releases more than the final charge's relaxation energy. Light's energies are vertical ones, between the level and that band's edge. They're given where they lie in the gap and both charges keep the carrier on the defect, and don't show that it glows. A width is at half height, for a Gaussian. It takes one vibration along the line for all those in the cell, and so is narrower than they would give wherever soft and stiff ones both take part. A cross-section is for direct capture by many phonons alone, into one final structure, and is the coefficient over √(3kT/m), with the density-of-states mass. It leaves out capture through excited or hydrogen-like states, other vibrations, Auger capture and light, so a real one can be far larger. The carrier is taken to be in its band, though many oxides trap holes by themselves. A host's atom between the sites, with an empty site beside it, has sometimes just swung aside by about 1 Å, with its bonds whole. A small v is a vacancy.", "notes_with_values_in_HSE06_unless_they_name_another_method": ["Some of these results are doubtful; see the notes after them."], "band_gap_eV": {"HSE06": 5.77, "DD-r²SCAN": 6.95, "HISS": 6.62, "r²SCAN": 4.99}, "level_above_valence_band_eV": {"HSE06": 4.17, "DD-r²SCAN": 4.83, "HISS": 4.8, "r²SCAN": 3.57}, "distance_between_the_minima_u½Å": {"HSE06": 0.96, "DD-r²SCAN": 0.92, "HISS": 0.92, "r²SCAN": 0.93}, "longest_move_of_an_atom_Å": {"HSE06": 0.14, "DD-r²SCAN": 0.13, "HISS": 0.13, "r²SCAN": 0.13}, "part_of_each_relaxation_energy_from_ions_beyond_the_cell_eV": 0.21, "states": [{"charge": 0, "net_spin_μB": 1, "structure_in_HSE06": "One Ge lies on a 3-fold site of N, with 3 Si at 2.14 Å.", "relaxation_energy_eV": {"HSE06": 0.72, "DD-r²SCAN": 0.74, "HISS": 0.75, "r²SCAN": 0.7}, "phonon_energy_meV": {"HSE06": 69, "DD-r²SCAN": 72, "HISS": 74, "r²SCAN": 69}, "Huang_Rhys_factor": {"HSE06": 9.1, "DD-r²SCAN": 8.9, "HISS": 9.0, "r²SCAN": 8.8}}, {"charge": -1, "net_spin_μB": 0, "structure_in_HSE06": "One Ge lies on a 3-fold site of N, with 3 Si at 2.10 Å.", "relaxation_energy_eV": {"HSE06": 0.73, "DD-r²SCAN": 0.75, "HISS": 0.76, "r²SCAN": 0.71}, "phonon_energy_meV": {"HSE06": 70, "DD-r²SCAN": 73, "HISS": 75, "r²SCAN": 70}, "Huang_Rhys_factor": {"HSE06": 9.1, "DD-r²SCAN": 8.9, "HISS": 9.0, "r²SCAN": 8.7}}], "electron_capture": {"reaction": "Ge_N(0) + e⁻ → Ge_N(-1)", "centre": "neutral", "energy_released_eV": {"HSE06": 1.6, "DD-r²SCAN": 2.12, "HISS": 1.82, "r²SCAN": 1.41}, "Marcus's_barrier_eV": {"HSE06": 0.26, "DD-r²SCAN": 0.64, "HISS": 0.38, "r²SCAN": 0.18}, "emitted_light_eV": {"HSE06": 0.87, "DD-r²SCAN": 1.37, "HISS": 1.07, "r²SCAN": 0.71}, "its_width_at_0_K_eV": {"HSE06": 0.59, "DD-r²SCAN": 0.6, "HISS": 0.61}, "absorbed_light_that_frees_the_carrier_eV": {"HSE06": 2.32, "DD-r²SCAN": 2.86, "HISS": 2.57, "r²SCAN": 2.12}, "doubts_on_the_cross_section": "With the coupling at Ge_N(0) instead, HSE06 gives 6.1e-20 cm².", "direct_multiphonon_cross_section_at_300_K_cm²": {"HSE06": 7e-19, "DD-r²SCAN": 7e-21, "HISS": 1.6e-19, "r²SCAN": 2.2e-18}, "its_range_among_the_hybrids_in_decades": 2.0, "in_HSE06": {"coupling_eV_per_u½Å": 0.0044, "coupling_taken_at": "Ge_N(-1)", "Sommerfeld_factor_at_300_K": 1.0, "coefficient_at_300_K_cm³_per_s": 9.7e-12, "cross_section_cm²": {"150 K": 7.9e-19, "450 K": 8.4e-19}, "its_activation_energy_near_300_K_eV": 0.0}}, "hole_capture": {"reaction": "Ge_N(-1) + h⁺ → Ge_N(0)", "centre": "attractive", "energy_released_eV": {"HSE06": 4.17, "DD-r²SCAN": 4.83, "HISS": 4.8, "r²SCAN": 3.57}, "barrier_on_the_curves_eV": {"HSE06": "over 2.5", "DD-r²SCAN": "over 2.5", "HISS": "over 2.5", "r²SCAN": "over 2.5"}, "Marcus's_barrier_eV": {"HSE06": "over 2.5", "DD-r²SCAN": "over 2.5", "HISS": "over 2.5", "r²SCAN": "over 2.5"}, "emitted_light_eV": {"HSE06": 3.45, "DD-r²SCAN": 4.1, "HISS": 4.05, "r²SCAN": 2.87}, "its_width_at_0_K_eV": {"HSE06": 0.59, "DD-r²SCAN": 0.6, "HISS": 0.61, "r²SCAN": 0.58}, "absorbed_light_that_frees_the_carrier_eV": {"HSE06": 4.9, "DD-r²SCAN": 5.58, "HISS": 5.56, "r²SCAN": 4.28}, "doubts_on_the_cross_section": "In HSE06 the capture releases over three times its relaxation energy, where one vibration gives far too little, and other routes usually take over. An attractive centre often captures much faster through its hydrogen-like states.", "direct_multiphonon_cross_section_at_300_K_cm²": {"HSE06": "under 1e-24", "DD-r²SCAN": "under 1e-24", "HISS": "under 1e-24", "r²SCAN": "under 1e-24"}, "in_HSE06": {"coupling_eV_per_u½Å": 0.026, "coupling_taken_at": "Ge_N(0)", "Sommerfeld_factor_at_300_K": 21.0}}, "agreement_between_methods": {"the_level_lies": {"in the gap's upper half": "HSE06, DD-r²SCAN, HISS and r²SCAN"}, "the_lower_barrier_on_the_curves_is": {"the electron's": "HSE06, DD-r²SCAN, HISS and r²SCAN"}, "the_electron's_capture_is": {"inverted": "HSE06, DD-r²SCAN, HISS and r²SCAN"}, "the_hole's_capture_is": {"inverted": "HSE06, DD-r²SCAN, HISS and r²SCAN"}, "range_of_λ_among_the_hybrids_as_percent_of_its_mean": 4}, "atoms_in_HSE06": {"orbital_that_takes_the_carrier": "By Löwdin's projections at x = 0.5 and one k-point, which can make like atoms differ, it has 60% on Ge1 (mostly p), 7% on N2 (mostly p) and 7% on N1 (mostly p), and 1% on the half of the atoms that is furthest from the defect.", "bonds_and_near_distances_that_change_most_Å_from_0_to_-1": ["Si3–Ge1 2.144 → 2.101", "Si2–Ge1 2.144 → 2.101", "Si1–Ge1 2.144 → 2.101", "Si2–N5 1.727 → 1.743", "Si3–N4 1.727 → 1.743", "Si1–N3 1.727 → 1.742"], "columns": "atom | place at x = 0, in Å from the defect's middle | move to x = 1, in Å | moments at x = 0 and 1, in μB | Bader charges likewise", "nearest_atoms": ["Ge1 | 0.00 0.00 0.00 | 0.00 0.00 0.01 | 0.45 0.00 | -1.72 -2.20", "Si1 | 0.21 2.13 0.00 | 0.00 -0.04 0.00 | 0.05 0.00 | 2.98 2.94", "Si2 | -1.95 -0.89 0.00 | 0.04 0.02 0.00 | 0.05 0.00 | 2.98 2.94", "Si3 | 1.74 -1.25 0.00 | -0.04 0.02 0.00 | 0.05 0.00 | 2.98 2.94", "N1 | 0.00 0.00 -2.83 | 0.00 0.00 -0.13 | 0.08 0.00 | -2.37 -2.40", "N2 | 0.00 0.00 2.84 | 0.00 0.00 0.14 | 0.08 0.00 | -2.37 -2.40", "N3 | 1.01 2.45 1.50 | 0.00 0.03 0.00 | 0.01 0.00 | -2.40 -2.40", "N4 | 1.62 -2.10 1.50 | 0.02 -0.01 0.00 | 0.01 0.00 | -2.40 -2.40", "N5 | -2.63 -0.35 1.50 | -0.02 -0.01 0.00 | 0.01 0.00 | -2.40 -2.40"]}, "curves_in_HSE06": {"columns": "x | Q in u½Å | the cell's energy in eV above its own minimum, of Ge_N(0) | of Ge_N(-1). Brackets mark a point that the curve leaves out, as one charge's electrons are changing their state there or before it, and a dash one that wasn't obtained.", "points": ["-2.27 | -2.17 | 2.573 | (4.741)", "-1.65 | -1.57 | 1.393 | (3.377)", "-1.08 | -1.03 | 0.598 | 2.168", "-0.52 | -0.50 | 0.140 | 1.190", "0.00 | 0.00 | 0.000 | 0.522", "0.25 | 0.24 | 0.032 | 0.295", "0.50 | 0.48 | 0.129 | 0.132", "0.75 | 0.72 | 0.291 | 0.033", "1.00 | 0.96 | 0.516 | 0.000", "1.51 | 1.45 | 1.180 | 0.141", "2.06 | 1.97 | 2.174 | 0.602", "2.61 | 2.50 | 3.487 | 1.402", "3.19 | 3.05 | 5.180 | 2.602"]}, "host_crystal": {"primitive_cell_Å": ["0.0000 0.0000 -2.9061", "3.8027 -6.5865 0.0000", "-7.6055 0.0000 0.0000"], "supercell_matrix": [[0, 2, 1], [0, 1, -1], [-4, -1, 0]], "nearest_image_Å": 13.2, "means_over_directions_in_r²SCAN": {"optical_permittivity": 4.02, "static_permittivity": 7.75, "mean_longitudinal_optical_phonon_meV": 130}, "masses_of_one_band_and_valley_in_HSE06": {"electron": {"density_of_states": 0.71, "harmonic_mean": 0.47}, "hole": {"density_of_states": 1.0, "harmonic_mean": 0.96}}}, "notes_on_the_results": {"notes_with_values_in_HSE06_unless_they_name_another_method": ["Ge_N(0) is never the lowest charge (a negative U), by at least 0.35 eV: +1 and -1 are equal at 3.10 eV from the valence band's edge, though their lowest states and its own aren't all on one kind of site.", "This Ge_N(-1) lies 1.42 eV above the lowest that was found at that charge, which lies on site 2 of N's 2 kinds (3 Si at a mean 1.74 Å in the crystal). The level between the two charges' lowest states, which needs a change of site, is at 2.75 eV from the valence band's edge."]}, "run_times": ["HSE06 relaxation and search for lower electronic states in our DFT code, 3 runs (168 atoms): 16 to 24 s each on one H200.", "HSE06 relaxation and search for lower electronic states in our DFT code (168 atoms): 17 s on one H100.", "HSE06 in our DFT code: both charges' relaxations, the points of both curves, and the searches for lower electronic states (168 atoms): 126 s on one H200.", "HSE06 relaxation of the perfect supercell, and band edges in the primitive cell, in our DFT code (168 atoms): 27 s on one H200.", "HSE06 electron–phonon couplings with the band edges in our DFT code (168 atoms): 82 s on one H200.", "DD-r²SCAN in our DFT code: both charges' relaxations, the points of both curves, and the searches for lower electronic states (168 atoms): 148 s on one H100.", "DD-r²SCAN relaxation of the perfect supercell, and band edges in the primitive cell, in our DFT code (168 atoms): 17 s on one H200.", "HISS in our DFT code: both charges' relaxations, the points of both curves, and the searches for lower electronic states (168 atoms): 191 s on one H200.", "HISS relaxation of the perfect supercell, and band edges in the primitive cell, in our DFT code (168 atoms): 37 s on one H200.", "r²SCAN in our DFT code: both charges' relaxations, the points of both curves, and the searches for lower electronic states (168 atoms): 420 s on 32 vCPUs (AMD EPYC).", "r²SCAN relaxation of the perfect supercell, and band edges in the primitive cell, in our DFT code (168 atoms): 12 s on 32 vCPUs (AMD EPYC)."]}